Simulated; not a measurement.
{"formula": "TiNBr", "space_group": "Pmmn", "property": "point defect", "of": {"defect": "S on N's site"}, "method": {"name": "r²SCAN+rVV10 supercell at one k-point, searched from several starting structures in PBEsol, relaxed in VASP, given its energies by single points in our DFT code, corrected for its size, and set against HSE06's band edges", "program": "VASP 6.6.1 for the supercells' structures, with our DFT code for their energies, our DFT code for the band edges and the permittivity, and pydefect 0.10.1 for the correction", "known_error": "Twenty donors' levels were 0.15 eV from measured ones on average, but the seven deeper than 0.1 eV were 0.4 off and the worst 1.4; formation energies were 0.5 eV off for Schottky and Frenkel pairs, nearly all in halides, and a like calculation of neutral oxygen vacancies was 0.8 eV off. All those tests but the oxygen vacancies' had VASP's energies for the supercells, and not our DFT code's. The cells weren't relaxed again in our DFT code, which would usually change the energies only slightly."}, "notes": ["Charges from +1 to −1 were calculated, in a supercell of 48 atoms whose images lie 10.3 Å apart. There, at one mean-value k-point, away from Γ, VASP relaxed nine defect structures with PBEsol, and then, with r²SCAN+rVV10, the best at each charge that the defect held. A relaxation stops, often at its first step in the second functional, once it is predicted to gain under 4 meV more in the first or 8 meV in the second, and that gain is counted. One that runs out of steps may have up to 50 meV left. The size correction (after Kumagai and Oba) uses a static permittivity of 5 to 78 by axis.", "Only the nearest neighbours are listed, so longer bonds may be left out."], "caution": "Some of these results are doubtful; see the notes after them.", "values": {"host_band_gap_eV": 1.6, "stable_charges": [1, 0], "further_charges_may_be_stable": true, "transition_levels": [{"charges": "+1/0", "above_valence_band_eV": 1.59, "below_conduction_band_eV": 0.01, "kind": "shallow donor"}], "formation_energy_with_fermi_level_at_valence_band_top_eV": {"+1": -0.45, "0": 1.15}, "formation_energy_with_fermi_level_in_mid_gap_eV": 0.35, "growth_for_these_energies": {"chemical_potentials_from_elements_at_0_K_eV": {"S": -0.68, "N": -0.86}, "in_equilibrium_with": ["solid TiBr₄ (structure by analogy)", "solid TiN from the Materials Project", "solid TiS₂ from the Materials Project"]}}, "structure": {"origin_choice": 2, "cell": {"a": 3.354, "b": 3.913, "c": 8.333}, "sites": [["Ti", "2a", 0.25, 0.25, 0.0903], ["N", "2b", 0.25, 0.75, 0.041], ["Br", "2b", 0.25, 0.75, 0.6718]], "relaxed_in": "r²SCAN+rVV10", "starting_structure": "a measured one from the Crystallography Open Database"}, "ground_state": {"method": "r²SCAN+rVV10", "program": "our DFT code", "energy_above_hull_meV_per_atom": 0, "magnetic_order": "none"}, "notes_on_the_results": {"notes": ["Aligned by the mean electrostatic potential, HSE06's valence-band top lies 0.35 eV below r²SCAN+rVV10's, and its conduction-band bottom 0.36 eV above r²SCAN+rVV10's, whose gap is 0.89 eV with the supercell's settings. Unless it is said below, a deep level stays put while those edges move, so its depth changes by that edge's shift.", "The formation energies and levels are from single points in our DFT code with r²SCAN+rVV10, at the same k-point, on the structures that VASP relaxed: the perfect cell's and the defect's at a charge of +1. The elements' energies are our DFT code's too, as the chemical potentials are. The structures, the spins, the orbitals that decide which states count and the band masses are VASP's. So are r²SCAN's own gap and band edges above.", "The level (+1/0) is shallow: no deeper state of its electron was found by a search that began in PBEsol, and a hydrogen-like model with a calculated band mass of 0.4 free-electron masses binds it by roughly 0.01 eV.", "At a charge of +1, it has 4 Ti at 2.29 to 2.51 Å, where N had 4 Ti at 2.00 Å, and lies 0.8 Å off the site.", "By these energies the crystal can't form from Br₂ and N₂ at 1000 K and 1 bar (−1.08 eV for Br and −1.03 eV for N), so the growth that needs the least of those gases is taken, whether or not it is the best.", "At a charge of −1 the extra electrons spread widely from each of the search's usual starting structures that settled in PBEsol, whose conduction band lies too low. So three distorted starting structures were relaxed again at a k-point where that band lies 0.66 eV higher. None gave a settled structure with those electrons localised in the gap. A DX centre isn't ruled out.", "With the Fermi level less than 0.45 eV above the valence-band top its energy is below zero, so it would form until it had pushed the Fermi level back. The supercell's shape and volume were held, and the strain around this S reaches its images, so the formation energies may be too high or too low.", "The remaining notes are on the crystal's structure and ground state.", "At its size, the gap in r²SCAN+rVV10 is typically 20 to 40% too narrow, by our tests, and can be under half the real one."]}, "run_times": {"this_property": ["Our DFT code, r²SCAN single point, 2 runs (6 atoms): 5 s (336 k-points) and 7 s (80 k-points) on 4 vCPUs.", "Our DFT code, r²SCAN single point with band energies, 2 runs (6 atoms, 210 k-points): 4 s (bands at 12 k-points) and 13 s (bands at 219 k-points) on 4 vCPUs.", "Our DFT code, HSE06 single point (6 atoms, 128 k-points): 12 s on 16 vCPUs (Intel Xeon).", "Our DFT code, r²SCAN single point with band energies (6 atoms, 216 k-points, bands at 4 k-points): 7 s on 4 vCPUs (Intel Xeon).", "Our DFT code, r²SCAN DFPT Γ-point phonons, permittivity and Born charges with their ground state (6 atoms, 210 k-points, 1,666-point k-mesh for the density and further k-points of its own for the field's response): 2.3 min on 16 vCPUs (Intel Xeon).", "pydefect, finite-size charge corrections, 8 runs: 2 to 3 s each on 4 vCPUs, summing to 21 s.", "Our DFT code, r²SCAN+rVV10 single point, 2 runs (48 atoms, 1 k-point): 16 s (charged cell) and 19 s on 4 vCPUs (Intel Xeon).", "Our DFT code, r²SCAN+rVV10 single point with band energies (6 atoms, 216 k-points, bands at 4 k-points): 7 s on 4 vCPUs (Intel Xeon).", "Its runs, timed or not, include those on the perfect crystal, and any on an element, but not those behind its hull of competing phases."]}}